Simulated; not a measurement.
{"formula": "LiCaBi", "space_group": "Pnma", "property": "band gap", "method": {"name": "HSE06, without phonons or spin–orbit coupling, but for the values that name the coupling", "program": "dft", "known_error": "In our tests on 56 compounds of Tl, Pb or Bi, HSE06 without spin–orbit coupling missed the measured gap by 0.5 eV on average, and was usually too wide."}, "notes": ["The change that spin–orbit coupling makes to the gap is from HSE06 made self-consistent with it.", "The gap with the coupling is the one to compare with measurement.", "In our tests on 16 gaps under 4 eV, HSE06 with the coupling was 0.2 eV narrower than measured on average, and it can be 1 eV narrower in an ionic crystal.", "The remaining notes are on the crystal's structure and ground state.", "The ground state's two gaps alone don't show whether spin–orbit coupling has inverted the bands."], "caution": "Some of these results are doubtful; see the notes after them.", "structure": {"cell": {"a": 7.752, "b": 4.698, "c": 8.441}, "sites": [["Li", "4c", 0.1513, 0.25, 0.072], ["Ca", "4c", 0.0105, 0.25, 0.7026], ["Bi", "4c", 0.2679, 0.25, 0.4001]], "relaxed_in": "r²SCAN+rVV10", "starting_structure": "a calculated one from the Materials Project"}, "values": {"band_gap_eV": 1.04, "gap_type": "direct", "valence_top_at": "Γ", "conduction_bottom_at": "Γ", "least_direct_gap_eV": 1.04, "band_gap_with_spin_orbit_eV": 0.47, "least_direct_gap_with_spin_orbit_eV": 0.47}, "ground_state": {"method": "r²SCAN+rVV10", "program": "dft", "energy_above_hull_meV_per_atom": 0, "band_gap_eV": 0.86, "band_gap_with_spin_orbit_eV": 0.35, "magnetic_order": "none"}, "notes_on_the_results": {"notes": ["In so narrow a gap the coupling may have inverted the bands, which this calculation doesn't check."]}, "run_times": {"this_property": ["HSE06 single point with band energies, 3 runs (12 atoms): from 14 s (18 k-points, bands at 3 k-points) to 24 s (54 k-points, bands at 4 k-points) on 16 vCPUs (AMD EPYC), summing to 58 s.", "HSE06+SOC single point (12 atoms, 45 k-points): 79 s on 16 vCPUs (AMD EPYC).", "Together these used 37 vCPU-minutes."]}}